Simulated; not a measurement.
{"formula": "AuSnNb2S4", "space_group": "P-3m1", "property": "electric field gradients and quadrupole couplings", "method": {"name": "r²SCAN", "program": "dft", "known_error": "These runs use's own PAW data, which differ from the ground state's."}, "notes": ["The gradients are for atoms at rest. Vzz is the tensor's principal value of largest size. A coupling is the size of eQVzz/h, for the isotope's tabulated quadrupole moment Q (Stone, IAEA, INDC(NDS)-0833, 2021). A site's number counts its element's sites in the structure's order.", "Spin–orbit coupling is left out, which can move the gradients at and beside Au and Sn. In our tests it moved some heavy elements' by next to nothing, and Bi's in Bi₂Se₃ by over half."], "caution": "Some of these results are doubtful; see the notes after them.", "structure": {"cell": {"a": 3.351, "c": 16.434}, "sites": [["Au", "1a", 0, 0, 0], ["Sn", "1b", 0, 0, 0.5], ["Nb", "2d", "1/3", "2/3", 0.2348], ["S", "2c", 0, 0, 0.1411], ["S", "2c", 0, 0, 0.3287]], "relaxed_in": "r²SCAN", "starting_structure": "a calculated one from the Open Quantum Materials Database"}, "values": {"sites": {"Au": {"Vzz_1e21_V_per_m2": -40.6, "asymmetry": 0.0, "Vzz_axis": "along c (towards a neighbouring S)", "isotope": "197Au", "quadrupole_coupling_size_MHz": 537, "highest_NQR_line_MHz": 269}, "Sn": {"Vzz_1e21_V_per_m2": 15.3, "asymmetry": 0.0}, "Nb": {"Vzz_1e21_V_per_m2": -5.28, "asymmetry": 0.0, "isotope": "93Nb", "quadrupole_coupling_size_MHz": 40.8, "highest_NQR_line_MHz": 6.81}, "S1": {"Vzz_1e21_V_per_m2": 5.34, "asymmetry": 0.0, "isotope": "33S", "quadrupole_coupling_size_MHz": 8.96, "highest_NQR_line_MHz": 4.48}, "S2": {"Vzz_1e21_V_per_m2": 1.98, "asymmetry": 0.0, "isotope": "33S", "quadrupole_coupling_size_MHz": 3.32, "highest_NQR_line_MHz": 1.66}}}, "ground_state": {"method": "r²SCAN", "program": "dft", "energy_above_hull_meV_per_atom": 25, "magnetic_order": "none"}, "notes_on_the_results": {"notes": ["By Löwdin's projections in the DFT code, Au's d orbitals hold 9.68 electrons, and dxy + dx²−y² − (dxz + dyz)/2 − dz² is +0.24, with z along the axis of Vzz. These counts move charge from anions to cations, so they compare only between sites with like neighbours, and to about 0.03 electron. A positive imbalance makes Vzz more positive, but uneven p orbitals, which aren't counted, often outweigh it.", "The gradient at Au is less sure than the known error says. Those of linear gold(I) were 11 to 38% too small, and those of square-planar gold(III) up to 1.9 mm/s off, most of all where the measured one is near zero.", "At Sn, Nb, S1 and S2, a coarser mesh of k-points may change the gradient by up to a quarter, or by 0.04 × 10²¹ V/m² where it is small."]}, "run_times": {"this_property": ["r²SCAN single point with electric field gradients (8 atoms, 2,304 k-points): 2.0 min on 4 vCPUs (Intel Xeon).", "r²SCAN single point with electric field gradients on a coarser k-mesh as a check (8 atoms, 1,444 k-points): 31 s on 4 vCPUs (Intel Xeon).", "r²SCAN single point (8 atoms, 576 k-points): 19 s on 4 vCPUs (AMD EPYC).", "Together these used 11 vCPU-minutes."]}}